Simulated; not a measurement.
{"formula": "Cd2Ge7O16", "space_group": "P-4b2", "property": "electric field gradients and quadrupole couplings", "method": {"name": "r²SCAN", "program": "dft", "known_error": "In our tests on 74 crystals, 83 quadrupole couplings of various elements lay typically 10% from the measured ones, and within 25% four times in five, though small ones can be far off."}, "notes": ["The gradients are for atoms at rest. Vzz is the tensor's principal value of largest size. A coupling is the size of eQVzz/h, for the isotope's tabulated quadrupole moment Q (Stone, IAEA, INDC(NDS)-0833, 2021). A site's number counts its element's sites in the structure's order.", "The remaining notes are on the crystal's structure and ground state.", "The gap in r²SCAN is typically 20 to 30% too narrow, by our tests."], "caution": "Some of these results are doubtful; see the notes after them.", "structure": {"cell": {"a": 11.297, "c": 4.648}, "sites": [["Cd", "4g", 0.1636, 0.6636, 0], ["Ge", "2d", 0, 0.5, 0.5], ["Ge", "4g", 0.3648, 0.8648, 0], ["Ge", "8i", 0.0692, 0.1855, 0.4903], ["O", "8i", 0.0007, 0.3818, 0.2513], ["O", "8i", 0.03, 0.2805, 0.7729], ["O", "8i", 0.0649, 0.8611, 0.3337], ["O", "8i", 0.1735, 0.2322, 0.2295]], "relaxed_in": "r²SCAN", "starting_structure": "a calculated one from the Materials Project"}, "values": {"sites": {"Cd": {"Vzz_1e21_V_per_m2": -9.87, "asymmetry": 0.3}, "Ge1": {"Vzz_1e21_V_per_m2": -7.72, "asymmetry": 0.52, "isotope": "73Ge", "quadrupole_coupling_size_MHz": 36.6, "highest_NQR_line_MHz": 5.97}, "Ge2": {"Vzz_1e21_V_per_m2": -4.36, "asymmetry": 0.64, "isotope": "73Ge", "quadrupole_coupling_size_MHz": 20.7, "highest_NQR_line_MHz": 3.33}, "Ge3": {"Vzz_1e21_V_per_m2": 4.02, "asymmetry": 0.87, "isotope": "73Ge", "quadrupole_coupling_size_MHz": 19.1, "highest_NQR_line_MHz": 2.97}, "O1": {"Vzz_1e21_V_per_m2": -9.3, "asymmetry": 0.99, "isotope": "17O", "quadrupole_coupling_size_MHz": 5.76, "highest_NQR_line_MHz": 1.53}, "O2": {"Vzz_1e21_V_per_m2": 10.8, "asymmetry": 0.94, "Vzz_axis": "at 16° to its shortest bond (to Ge)", "isotope": "17O", "quadrupole_coupling_size_MHz": 6.67, "highest_NQR_line_MHz": 1.78}, "O3": {"Vzz_1e21_V_per_m2": 11.7, "asymmetry": 0.64, "Vzz_axis": "at right angles to c", "isotope": "17O", "quadrupole_coupling_size_MHz": 7.22, "highest_NQR_line_MHz": 2.03}, "O4": {"Vzz_1e21_V_per_m2": 10.5, "asymmetry": 0.97, "Vzz_axis": "towards a neighbouring Ge", "isotope": "17O", "quadrupole_coupling_size_MHz": 6.53, "highest_NQR_line_MHz": 1.74}}}, "ground_state": {"method": "r²SCAN", "program": "dft", "energy_above_hull_meV_per_atom": 12, "magnetic_order": "none"}, "notes_on_the_results": {"notes": ["By Löwdin's projections, O2's p orbital along the axis of Vzz holds 1.51 electrons, and the two across it 1.79 each on average; O3's p orbital along the axis of Vzz holds 1.49 electrons, and the two across it 1.79 each on average; O4's p orbital along the axis of Vzz holds 1.53 electrons, and the two across it 1.79 each on average. These counts move charge from anions to cations, so they compare only between sites with like neighbours, and to about 0.03 electron. In our tests such counts followed large changes of a gradient, but not always those of about 10%.", "Where the asymmetry is near 1, Vzz's sign and axis say little."]}, "run_times": {"this_property": ["r²SCAN single point with electric field gradients (50 atoms, 72 k-points): 28 s on 16 vCPUs (AMD EPYC).", "r²SCAN single point (50 atoms, 72 k-points): 36 s on 16 vCPUs (AMD EPYC).", "Together these used 17 vCPU-minutes."]}}